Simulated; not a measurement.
{"formula": "ZnGeAs2", "space_group": "I-42d", "property": "thermal expansion", "method": {"name": "the quasi-harmonic approximation to first order (Grüneisen's relation), by finite displacements in r²SCAN", "program": "The DFT code for the forces and stresses, with our own scripts for the phonons and their sums", "known_error": "In our test of r²SCAN on 31 insulators without moments, mostly simple and all bonded in three dimensions, the mean coefficient near 300 K was typically 9% from the measured one, and nine in ten were within 20%, while the seven whose axes were compared, all uniaxial, were typically 1 × 10⁻⁶/K off along an axis and 4 at worst, which a crystal that expands more may exceed."}, "notes": ["The phonons are frozen waves at 3 special wavevectors, in supercells of up to 32 atoms, with the crystal pulled and pushed by up to 0.8%.", "The modes and the stiffness are kept as at 0 K, so above 300 K a real crystal's coefficient usually rises further than these do.", "The full quasi-harmonic approximation, which lets the crystal soften as it swells and here, as a simplification, takes each frequency as a straight line in the strain, tends to overshoot in insulators.", "The listed modes are at the volume of 0 K, and their Grüneisen parameters are for pressure from all sides. A single mode's is less sure than a group's, above all at a low frequency.", "Left out are defects, melting and other changes of phase, and any anharmonicity beyond the modes' shift with strain.", "A mean coefficient is over the directions, and at one temperature unless a range is named. The bulk moduli are Reuss's bound. Those at 0 and 300 K are the static lattice's at those temperatures' volumes, so they have only the softening that comes from swelling. The modes are grouped by frequency, and their Grüneisen parameters are weighted by heat capacity. Those, the thermal pressures and any compliances are at the volume of 0 K with zero-point motion, and the mean coefficient is the thermal pressure over three times the modulus there.", "Wavevectors q are in the reciprocal axes of the conventional cell."], "caution": "The crystal's structure or ground state is in some doubt; see the notes after the results.", "values": {"mean_linear_expansion_at_300_K_1e-6_per_K": 7.2, "expansion_by_axis_at_300_K_1e-6_per_K": {"a": 7.6, "b": 7.6, "c": 6.4}, "thermal_pressure_by_axis_at_300_K_MPa_per_K": {"a": 1.5, "b": 1.5, "c": 1.4}, "compliances_at_0_K_per_TPa": {"S11 + S12": 8.89, "S13": -4.03, "S33": 12.9}, "mean_linear_expansion_by_temperature_1e-6_per_K": {"100 K": 3.4, "200 K": 6.3, "300 K": 7.2, "400 K": 7.5, "500 K": 7.6, "700 K": 7.8, "1000 K": 7.9, "1300 K": 7.9}, "mean_linear_expansion_from_300_to_1000_K_1e-6_per_K": 7.7, "fully_quasi_harmonic_expansion_at_300_K_1e-6_per_K": 7.4, "mean_gruneisen_parameter_at_300_K": 0.86, "mean_frequency_by_third_of_the_modes_cm-1": {"lowest": 80, "middle": 190, "highest": 258}, "gruneisen_parameter_by_third_of_the_modes": {"lowest": -0.1, "middle": 1.4, "highest": 1.4}, "part_of_mean_expansion_by_third_of_the_modes_1e-6_per_K": {"lowest": -0.3, "middle": 3.7, "highest": 3.7}, "thermal_pressure_at_300_K_MPa_per_K": 1.5, "zero_point_swelling_percent_of_volume": 0.4, "volume_at_300_K_Å3_per_atom": 22.7, "density_at_300_K_g_per_cm3": 5.26, "static_bulk_modulus_GPa": 70, "bulk_modulus_at_0_K_GPa": 69, "bulk_modulus_at_300_K_GPa": 68, "heat_capacity_at_constant_pressure_at_300_K_J_per_K_mol_atoms": 23.4, "specific_heat_at_300_K_J_per_g_K": 0.325, "calculated_wavevectors": [{"at": "q = (1/4, 1/4, 1/2)", "percent_of_zone": 50.0, "modes_as_cm-1_and_gruneisen_parameter": [[50, -0.3], [51, -0.3], [73, -0.6], [74, -0.5], [79, -0.6], [100, 0.2], [102, 0.3], [106, 0.3], [126, 1.2], [168, 1.3], [171, 1.2], [174, 1.15], [213, 1.64], [214, 1.58], [220, 1.46], [231, 1.66], [235, 1.66], [238, 1.55], [257, 1.46], [259, 1.42], [265, 1.33], [265, 1.4], [269, 1.25], [277, 1.17]]}, {"at": "q = (1/4, 1/4, 0)", "percent_of_zone": 25.0, "modes_as_cm-1_and_gruneisen_parameter": [[45, -0.1], [61, 0.5], [74, -0.6], [78, -0.3], [84, -0.3], [94, 1.2], [100, 0.3], [101, 0.4], [112, 0.1], [170, 1.23], [176, 1.05], [196, 1.21], [203, 1.35], [209, 1.65], [212, 1.59], [232, 1.7], [234, 1.66], [237, 1.54], [257, 1.48], [258, 1.49], [263, 1.46], [265, 1.36], [269, 1.25], [278, 1.16]]}, {"at": "q = (1/4, 1/4, 1)", "percent_of_zone": 25.0, "modes_as_cm-1_and_gruneisen_parameter": [[65, -0.4], [65, -0.4], [75, 0.2], [75, 0.2], [86, -0.1], [86, -0.1], [94, -0.1], [94, -0.1], [151, 1.1], [151, 1.1], [169, 1.3], [169, 1.3], [215, 1.61], [215, 1.61], [228, 1.6], [228, 1.6], [237, 1.63], [237, 1.63], [260, 1.35], [260, 1.35], [264, 1.36], [264, 1.36], [271, 1.23], [271, 1.23]]}]}, "measured": ["Measured: density 5.32 g/cm³ (chalcopyrite).", "Measured: volume 22.40 Å³/atom (diffraction)."], "structure": {"cell": {"a": 5.673, "c": 11.199}, "sites": [["Zn", "4a", 0, 0, 0], ["Ge", "4b", 0, 0, 0.5], ["As", "8d", 0.2511, 0.25, 0.125]], "relaxed_in": "r²SCAN", "starting_structure": "a measured one from the Crystallography Open Database"}, "ground_state": {"method": "r²SCAN", "program": "dft", "energy_above_hull_meV_per_atom": 0, "magnetic_order": "none"}, "notes_on_the_results": {"notes": ["As a check, a set that samples the zone more coarsely (3 special wavevectors, in supercells of up to 16 atoms) gives a mean coefficient of 7.0 × 10⁻⁶/K and a mean Grüneisen parameter of 0.85, both at 300 K. Along an axis the two sets' coefficients differ by up to 0.2 × 10⁻⁶/K. Both sets were chosen by the learned potentials PET-OMAD and PET-MAD, which give 8.8 and 7.0 × 10⁻⁶/K for the mean coefficient at 300 K, on structures that the potentials relaxed and DFT didn't.", "In the coarser set of wavevectors, the Grüneisen parameters of the groups of modes differ by up to 0.09, and their mean frequencies by up to 1%.", "Modes with a negative Grüneisen parameter cancel 8% of what the rest adds to the mean coefficient. In the coarser set that share is 10%.", "In DFT the crystal has no imaginary mode at the wavevectors that were calculated for these numbers, near the volume that zero-point motion gives it. It is stable throughout the zone in the learned potentials PET-OMAD, PET-MAD and PET-OMat, on structures that the potentials relaxed and DFT didn't.", "A separate calculation of its harmonic spectrum, by frozen waves, found no imaginary mode at its own wavevectors.", "The remaining notes are on the crystal's structure and ground state.", "Only estimates put some other structures of this formula higher, so one may still be lower. They rest partly on a stored DFT result in the DFT code's r²SCAN+rVV10, shifted by a fit to the scale of the DFT code's r²SCAN, and partly on a structure that a learned potential relaxed, and DFT didn't.", "At its size, the gap in r²SCAN is typically 20 to 40% too narrow, by our tests, and can be under half the real one."]}, "run_times": {"this_property": ["The learned potential PET-OMAD, relaxation, and quasi-harmonic phonons in supercells (8-atom unit cell): 2.6 min on 4 vCPUs (AMD EPYC).", "The learned potential PET-MAD, relaxation, and quasi-harmonic phonons in supercells (8-atom unit cell): 4.0 min on 4 vCPUs (AMD EPYC).", "The learned potential PET-OMat, relaxation, and quasi-harmonic phonons in supercells (8-atom unit cell): 2.7 min on 4 vCPUs (AMD EPYC).", "r²SCAN single point, 12 runs (8 atoms, 288 k-points): 15 to 22 s each on 4 vCPUs (AMD EPYC), summing to 3.8 min.", "r²SCAN single point, 188 runs: from 23 s (16 atoms, 160 k-points) to 2.0 min (32 atoms, 80 k-points) on 16 vCPUs, summing to 2.7 h.", "Together these used 43 vCPU-hours."]}}